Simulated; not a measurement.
{"formula": "Co3Pt", "space_group": "Pmm2", "property": "plasma frequency and Fermi velocity", "method": {"name": "r²SCAN", "program": "The DFT code and BoltzTraP2 26.3.1", "known_error": "In our tests on 28 metals, its plasma frequencies missed the measured ones by 13% in the median and were mostly too high, most of all in the magnets Fe and FeSn, at 1.7 and 2.6 times the measured."}, "notes": ["BoltzTraP2 interpolated the bands from 666 irreducible k-points. The sums over the Fermi surface are at 300 K, without spin–orbit coupling. The plasma frequency is Drude's, unscreened. All electrons are taken to have one mean free path λ, which isn't calculated. Correlations that make electrons heavier are left out.", "These are the figures of the magnetic order that is given, and can change much with that order.", "The remaining notes are on the crystal's structure and ground state.", "r²SCAN puts the magnetic metals Cr, Fe and Co too low in energy beside many of their compounds, so one that has been made can seem unstable, most of all where that element is among its competing phases.", "r²SCAN can give a metal moments that are too large, or that the real one lacks, and can choose the wrong order."], "caution": "The crystal's structure or ground state is in some doubt; see the notes after the results.", "values": {"plasma_frequency_eV": 5.77, "rms_fermi_velocity_1e5_m_per_s": 4.81, "resistivity_times_mean_free_path_1e-16_ohm_m2": 9.18, "lowest_plasma_frequency_eV": 5.36, "highest_plasma_frequency_eV": 6.23, "resistivity_times_mean_free_path_along_best_axis_1e-16_ohm_m2": 7.39, "resistivity_times_mean_free_path_along_worst_axis_1e-16_ohm_m2": 13.3, "spin_polarisation_of_current_percent": 58}, "structure": {"cell": {"a": 2.637, "b": 4.12, "c": 4.448}, "sites": [["Co", "1a", 0, 0, 0], ["Co", "1b", 0, 0.5, 0.3201], ["Co", "1c", 0.5, 0, 0.4696], ["Pt", "1d", 0.5, 0.5, 0.8208]], "relaxed_in": "r²SCAN", "starting_structure": "a calculated one from the Alexandria database"}, "ground_state": {"method": "r²SCAN", "program": "dft", "energy_above_hull_meV_per_atom": 71, "magnetic_order": "ferromagnetic"}, "notes_on_the_results": {"notes": ["The plasma frequency is 6.23 eV along a, 5.69 along b and 5.36 along c, with a root mean square of 5.77.", "The resistivity times λ is 7.39 × 10⁻¹⁶ Ω m² along a, 8.59 along b and 13.3 along c, with a harmonic mean of 9.18.", "The mean plasma frequency is 5.13 eV for the majority spin and 2.65 eV for the minority spin, which add in squares. In these sums the two spins have 0.13 and 0.53 states per eV and atom, with root-mean-square velocities of 9.50 and 2.47 × 10⁵ m/s. With one relaxation time, the current's spin polarisation is 58%, in favour of the majority spin.", "The remaining notes are on the crystal's structure and ground state.", "The crystal lies 71 meV per atom above another structure of this formula, one from the Materials Project in space group P6_3/mmc."]}, "run_times": {"this_property": ["r²SCAN single point with band energies, 3 runs (4 atoms, 4,356 k-points, spin-polarised): from 20 s (bands at 252 k-points) to 25 s (bands at 320 k-points) on 16 vCPUs (AMD EPYC), summing to 66 s.", "BoltzTraP2, band interpolation and Boltzmann transport, 2 runs (4 atoms, 13 bands): 20 s (252 irreducible k-points) and 26 s (666 irreducible k-points) on 4 vCPUs (AMD EPYC).", "Together these used 21 vCPU-minutes."]}}